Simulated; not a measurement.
{"formula": "CsCdP3O9", "space_group": "Pnma", "property": "point defect", "of": {"defect": "interstitial H"}, "method": {"name": "HSE06 supercell at one k-point, with the atoms held where r²SCAN left them after a search in PBEsol, and corrected for its size", "program": "VASP 6.6.1, with our DFT code for the band gap and the permittivities, and pydefect 0.10.1 for the correction", "known_error": "Hydrogen's levels were 0.09 eV from measured ones on average in eight semiconductors, though in wide gaps it came out deep where a shallow state is also seen."}, "notes": ["Charges from +1 to −1 were calculated, in a supercell of 112 atoms whose images lie 12.2 Å apart. There, at one mean-value k-point, away from Γ, VASP relaxed eleven defect structures with PBEsol, and then, with r²SCAN, the best at each charge that the defect held. A relaxation stops, often at its first step in the second functional, once it is predicted to gain under 4 meV more in the first or 8 meV in the second, and that gain is counted. One that runs out of steps may have up to 50 meV left. The size correction (after Kumagai and Oba) uses a static permittivity of 5.2 to 6.8 by axis.", "Only its likeliest places were calculated, so a lower one may have been missed. Only the nearest neighbours are listed, so longer bonds may be left out.", "The remaining notes are on the crystal's structure and ground state.", "The gap in r²SCAN is typically 20 to 30% too narrow, by our tests."], "caution": "Some of these results are doubtful; see the notes after them.", "structure": {"cell": {"a": 9.622, "b": 7.533, "c": 12.69}, "sites": [["Cs", "4c", 0.1141, 0.25, 0.0838], ["Cd", "4c", 0.4857, 0.25, 0.7212], ["P", "4c", 0.2042, 0.25, 0.5412], ["P", "8d", 0.2479, 0.0517, 0.3506], ["O", "4c", 0.0966, 0.25, 0.6237], ["O", "4c", 0.293, 0.25, 0.3159], ["O", "4c", 0.3553, 0.25, 0.5681], ["O", "8d", 0.121, 0.049, 0.8679], ["O", "8d", 0.1431, 0.5143, 0.2744], ["O", "8d", 0.1735, 0.0852, 0.4624]], "relaxed_in": "r²SCAN", "starting_structure": "a measured one from the Crystallography Open Database"}, "values": {"host_band_gap_eV": 6.42, "stable_charges": [1, -1], "transition_levels": [{"charges": "+1/-1", "above_valence_band_eV": 3.98, "below_conduction_band_eV": 2.44}]}, "ground_state": {"method": "r²SCAN", "program": "our DFT code", "energy_above_hull_meV_per_atom": 0, "magnetic_order": "none"}, "notes_on_the_results": {"notes": ["VASP then ran HSE06 on four of the defect's structures and on the perfect cell, with the atoms held. Those are the states that were stable in r²SCAN or might become so, and the hybrid hasn't tested any other charge. The valence-band top is the perfect cell's highest level, moved by r²SCAN's step from its k-point to the true top, and the gap of 6.4 eV is HSE06's by our DFT code.", "As the Fermi level rises through the gap, the defect's charge goes from +1 to −1. (+1/−1) lies 3.98 eV above the valence-band top and 2.44 eV below the conduction-band bottom. It takes more than one electron at once (negative U), and there the charge 0 lies 1.37 eV higher.", "Counting from the valence-band top, the study from r²SCAN's energies, in the same gap, has (+1/−1) at 3.85 eV.", "At a charge of +1, it has 1 O at 1.07 Å. At a charge of −1, it has 1 P at 1.41 Å, and one P atom has moved 0.9 Å towards it.", "HSE06 often makes so wide a gap too narrow, by a few tenths of an eV or, in the widest, by over 2 eV, so levels may lie further from one edge or both than is given, and one just inside the true gap may be missed."]}, "run_times": {"this_property": ["Our DFT code, r²SCAN single point (56 atoms, 12 k-points): 29 s on 4 vCPUs (AMD EPYC).", "Our DFT code, HSE06 single point with band energies (56 atoms, 8 k-points, bands at 1 k-point): 3.2 min on 32 vCPUs (AMD EPYC).", "Our DFT code, r²SCAN single point with band energies (56 atoms, 24 k-points, bands at 4 k-points): 18 s on 16 vCPUs (AMD EPYC).", "Our DFT code, r²SCAN DFPT Γ-point phonons, permittivity and Born charges with their ground state (56 atoms, 12 k-points, further k-points of its own for the field's response): 4.2 min on 16 vCPUs (AMD EPYC).", "pydefect, finite-size charge corrections, 20 runs: 2 to 6 s each on 4 vCPUs, summing to 60 s.", "Its runs, timed or not, include those on the perfect crystal, and the semilocal search for the defect's structures."]}}